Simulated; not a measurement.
{"formula": "Ba2IrO4", "space_group": "P4/mmm", "property": "altermagnetism and spin splitting", "method": {"name": "r²SCAN", "program": "dft", "known_error": "Its classing of a given order agreed with a second analysis for all 137 antiferromagnets in our tests, so it is as sure as the calculated order and structure."}, "notes": ["The values leave out spin–orbit coupling.", "The remaining notes are on the crystal's structure and ground state.", "With spin–orbit coupling a gap in r²SCAN is usually too narrow, so it needn't be nearer the real one than the gap without.", "The magnetic orders were compared without spin–orbit coupling, which is strong on Ir, and can change which is lowest.", "r²SCAN can choose the wrong magnetic order, or give one to a crystal that really has none."], "caution": "The crystal's structure or ground state is in some doubt; see the notes after the results.", "structure": {"cell": {"a": 6.075, "c": 3.635}, "sites": [["Ba", "2e", 0, 0.5, 0.5], ["Ir", "1a", 0, 0, 0], ["O", "4j", 0.2221, 0.2221, 0]], "relaxed_in": "r²SCAN", "starting_structure": "a calculated one from the Alexandria database"}, "values": {"is_altermagnet": false, "largest_spin_moment_within_a_sphere_μB": 1.16}, "measured": ["Measured on Ba2IrO4 (I4/mmm): ordered moment 0.34 μB (for Ir, muon spin rotation)."], "ground_state": {"method": "r²SCAN", "program": "dft", "energy_above_hull_meV_per_atom": 20, "magnetic_order": "antiferromagnetic"}, "notes_on_the_results": {"notes": ["In the calculated order, spins are opposed in all of the Ir–Ir pairs at 3.64 Å. The real crystal's pattern can be another.", "It isn't an altermagnet, since a translation takes one spin's atoms to the other's, which makes the two spins' bands the same at every k-point. None of the orders that were searched is one.", "The remaining notes are on the crystal's structure and ground state.", "Another structure of this formula, one built by analogy with a form of Sr₂IrO₄, in space group I4_1/acd, lies 8 meV per atom below the crystal.", "Another structure of this formula, one from the Materials Project in space group I4/mmm, lies 6 meV per atom below the crystal.", "Without a U, the gap in r²SCAN of a compound with moments on an open d shell can be several times too narrow."]}}